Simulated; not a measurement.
{"formula": "CH3LiO3", "space_group": "Pna2_1", "property": "orbital make-up of the electronic states", "method": {"name": "r²SCAN+rVV10, with Löwdin's projections of the states", "program": "our DFT code", "known_error": "In our tests on 61 crystals, our DFT code and VASP agreed within 0.05 eV on a centre and 1 point on a share nine times in ten, but another choice of orbitals often changes a share by 10 to 60% of itself, and typically moves a centre by 0.1 eV, or by 0.3 for an early metal's d and 0.7 for a metal's p."}, "notes": ["Our DFT code projects the states on free atoms' orbitals, made orthogonal by Löwdin's method, and our own script averages over energy, so counts and shares are approximate.", "A shell's centre is the mean energy of the middle 80% of its filled states, over all its element's atoms, and its marks are the means around their 10% and 90% points. Its count includes its share of the bonds, so a formally empty shell has one too.", "What a shell has below the lowest energy that is counted, as in the 2s bands of N, O and F, is left out, so its count can be short.", "Energies are from the valence-band top, and states are counted down to −12 eV. A shell may have gaps between its marks, so its centre is a mean and needn't be a level. Weight in a distant band can pull a mark far out, and the centre too.", "The shares of the highest filled and the lowest empty state are means over any states that are degenerate with them. Those within 0.3 eV can differ, since a flatter band nearby can outweigh that state.", "The rest of the states lies in shells that aren't named, such as most elements' outer s, or in no orbital, as between the atoms. Most metals' empty p shells aren't projected on, so their neighbours' counts and shares take in part of that weight.", "The remaining notes are on the crystal's structure and ground state.", "The gap in r²SCAN+rVV10 is typically 20 to 30% too narrow, by our tests."], "structure": {"cell": {"a": 9.917, "b": 6.206, "c": 4.759}, "sites": [["Li", "4a", 0.0515, 0.114, 0], ["H", "4a", 0.0196, 0.5197, 0.3843], ["H", "4a", 0.1275, 0.6038, 0.6046], ["H", "4a", 0.2087, 0.6482, 0.1068], ["C", "4a", 0.2008, 0.1083, 0.4821], ["O", "4a", 0.0301, 0.6055, 0.5561], ["O", "4a", 0.0917, 0.0815, 0.6115], ["O", "4a", 0.2142, 0.0943, 0.2199]], "relaxed_in": "r²SCAN+rVV10", "starting_structure": "a calculated one from the Materials Project"}, "values": {"filled_shells": {"H 1s": {"electrons_per_atom": 0.5, "centre_eV": -5.58, "lower_mark_eV": -8.3, "upper_mark_eV": -0.3}, "C 2p": {"electrons_per_atom": 2.0, "centre_eV": -5.21, "lower_mark_eV": -8.2, "upper_mark_eV": -3.5}, "O 2p": {"electrons_per_atom": 4.9, "centre_eV": -2.58, "lower_mark_eV": -6.6, "upper_mark_eV": -0.2}}, "shares_within_0.3_eV_of_the_valence_band_top_percent": {"O 2p": 88, "H 1s": 8, "C 2p": 2, "the rest": 3}, "shares_within_0.3_eV_of_the_conduction_band_bottom_percent": {"C 2p": 55, "O 2p": 35, "H 1s": 1, "the rest": 9}, "shares_of_the_highest_filled_state_percent": {"O 2p": 84, "H 1s": 11, "C 2p": 2, "the rest": 3}, "shares_of_the_lowest_empty_state_percent": {"C 2p": 56, "O 2p": 33, "H 1s": 1, "the rest": 10}}, "ground_state": {"method": "r²SCAN+rVV10", "program": "our DFT code", "energy_above_hull_meV_per_atom": 68, "magnetic_order": "none"}, "run_times": {"this_property": ["Our DFT code, r²SCAN+rVV10 single point with density of states (32 atoms, 72 k-points, 648-point k-mesh for the density of states): 41 s on 16 vCPUs (AMD EPYC)."]}}